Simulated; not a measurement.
{"formula": "Cs3HgMn2Br9", "space_group": "R3m", "property": "magnetic ground state among collinear orders", "method": {"name": "r²SCAN+U+rVV10 (U = 1.7 eV on Mn)", "program": "dft", "known_error": "On oxides and halides with a U in our tests, it told rightly whether a magnet has a net moment or is an antiferromagnet in 158 of 184, missed measured ordered moments by 0.3 μB on average, and gave an order to 10 of 11 that really have none. Its competing phases and elements may have used any of our builds. Put on one zero, their energies agreed within 0.13 meV per atom in nine of ten, but about one magnetic run in fifty ended in another state."}, "notes": ["The moments are spins alone, and a site's is that within a sphere whose radius is about 0.4 of its atom's shortest bond.", "A label such as Mn1 counts that element's sites, in the structure's order.", "The values with spin–orbit coupling rest on a further run, with no atom moved and the spins started along c. All the others leave it out.", "In our tests on five chlorides and bromides, the gap in r²SCAN with a U was up to 1.5 eV too narrow."], "caution": "Some of these results are doubtful; see the notes after them.", "values": {"magnetic_order": "antiferromagnetic", "kind_of_order_is_decided_in_this_method": true, "net_moment_μB_per_formula_unit": 0.0, "site_moments_μB": {"Mn1": [4.55, -4.55], "Mn2": [4.51, -4.51]}, "with_spin_orbit": {"sizes_of_spin_moments_μB": {"Mn": 4.53}}, "without_it_on_the_same_k_points": {"sizes_of_spin_moments_μB": {"Mn": 4.53}}, "list_of_orders": [{"order": "the ground state's order (spins opposed in all of the Mn1–Mn2 pairs at 3.25 Å, 2/3 of the Mn1–Mn1 pairs at 7.65 Å and 2/3 of the Mn1–Mn2 pairs at 7.82 Å)", "energy_meV_per_magnetic_atom": -14.3}, {"order": "spins opposed in all of the Mn1–Mn2 pairs at 3.25 Å, 2/3 of the Mn1–Mn1 pairs at 7.65 Å and 1/3 of the Mn1–Mn2 pairs at 7.82 Å", "energy_meV_per_magnetic_atom": -14.2}, {"order": "spins opposed in all of the Mn1–Mn2 pairs at 3.25 Å, none of the Mn1–Mn1 pairs at 7.65 Å and all of the Mn1–Mn2 pairs at 7.82 Å", "energy_meV_per_magnetic_atom": -10.8}, {"order": "parallel spins", "energy_meV_per_magnetic_atom": 0}]}, "structure": {"cell": {"a": 7.649, "c": 29.12}, "sites": [["Cs", "3a", 0, 0, 0], ["Cs", "3a", 0, 0, 0.2222], ["Cs", "3a", 0, 0, 0.4461], ["Hg", "3a", 0, 0, 0.6089], ["Mn", "3a", 0, 0, 0.7219], ["Mn", "3a", 0, 0, 0.8337], ["Br", "9b", 0.1621, 0.8379, 0.7785], ["Br", "9b", 0.1667, 0.8333, 0.3354], ["Br", "9b", 0.1707, 0.8293, 0.5539]], "relaxed_in": "r²SCAN+U+rVV10 (U = 1.7 eV on Mn)", "starting_structure": "a calculated one, made by putting other elements into a structure from the Materials Project or the Crystallography Open Database and relaxing it with the learned potential PET-OMat"}, "ground_state": {"method": "r²SCAN+U+rVV10", "program": "dft", "energy_above_hull_meV_per_atom": 11}, "notes_on_the_results": {"notes": ["By their coarse meshes of k-points, the list's energies can be several meV off.", "Spins are opposed in all of the Mn1–Mn2 pairs at 3.25 Å.", "This is the lowest state found from eight collinear starts. The list's distances and energies, per Mn, are from rougher runs with fewer k-points, on the structure relaxed from parallel spins. With the full k-points, and relaxed only where that promised a gain, this state lies 14.2 meV per Mn below parallel spins. Relaxing this order promised next to no gain, so its structure is the one to which the parallel start relaxed. The list leaves out further states, from −10.6 up."]}}